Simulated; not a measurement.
{"formula": "Rh2MnAl", "space_group": "Fm-3m", "property": "vacancy", "of": {"defect": "Rh vacancy", "charge": 0}, "method": {"name": "r²SCAN supercell, relaxed in a fixed cell", "program": "dft", "known_error": "In 25 pure metals the vacancy's energy was 0.3 eV from the measured one on average and up to 1.1 eV off; no alloy or metallic compound was checked, and of magnetic compounds only two oxides, whose O vacancies were 0.3 and 0.9 eV too high."}, "notes": ["It is in an antiferromagnetic supercell of 56 atoms that repeats every 9.5 Å.", "In the compound the chemical potential of Rh is at most its element's, and wherever it is lower, the vacancy costs less by as much.", "The remaining notes are on the crystal's structure and ground state.", "r²SCAN can give a metal moments that are too large, or that the real one lacks, and can choose the wrong order."], "values": {"formation_energy_with_its_atom_put_in_its_element_eV": 1.89, "the_same_with_no_atom_moved_eV": 2.16, "element_as": "fcc Rh (space group Fm-3m)", "change_of_net_moment_muB": 0.0}, "structure": {"cell": {"a": 6.013}, "sites": [["Rh", "8c", 0.25, 0.25, 0.25], ["Mn", "4a", 0, 0, 0], ["Al", "4b", 0.5, 0.5, 0.5]], "relaxed_in": "r²SCAN", "starting_structure": "a calculated one from the Materials Project"}, "ground_state": {"method": "r²SCAN", "program": "dft", "energy_above_hull_meV_per_atom": 0, "magnetic_order": "antiferromagnetic"}, "notes_on_the_results": {"notes": ["Relaxing moves the nearest atoms: 4 Mn by 0.15 Å inwards; 4 Al by 0.02 Å inwards; 6 Rh by 0.03 Å outwards.", "A learned potential (PET-OMat) gave DFT its first guess, and found no other low minimum by pushing the atoms around this vacancy."]}, "run_times": {"this_property": ["The learned potential PET-OMat, relaxations of a supercell with a vacancy (55 atoms, 1 defect position): 25 s on 16 vCPUs (AMD EPYC).", "r²SCAN relaxation in a fixed cell, 2 runs (3×3×3 k-mesh, spin-polarised, 4 steps): 64 s (55 atoms) and 68 s (56 atoms) on 16 vCPUs (AMD EPYC).", "r²SCAN single point, 3 runs (spin-polarised): from 12 s (8 atoms, 1,225 k-points) to 3.3 min (55 atoms, 175 k-points) on 16 vCPUs (AMD EPYC), summing to 4.3 min.", "r²SCAN single point (8 atoms, 189 k-points, spin-polarised): 12 s on 4 vCPUs (AMD EPYC).", "Together these used 1.9 vCPU-hours.", "Its runs, timed or not, include those on the perfect crystal, but not any shared ones behind its element's energy."]}}